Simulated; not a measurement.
{"formula": "C6H12CaO14P2", "space_group": "P-1", "property": "Seebeck coefficient against doping and temperature", "of": {"carriers": "holes"}, "method": {"name": "Boltzmann equation at a constant relaxation time, on HSE06's bands with spin–orbit coupling, as our own script fitted them to its levels and r²SCAN's", "program": "The DFT code and BoltzTraP2 26.3.1", "known_error": "In our only tests with gaps over 1 eV in r²SCAN, on three oxides and TiCoSb, whose gaps reach 2.2 eV, it fell short of all 14 measured coefficients, typically by a third. Our checks add no k-points between the lines that a note describes, so a value can occasionally be off by several times what they show, above all where many bands cross near an edge, as in a supercell."}, "notes": ["Each mass is that of one parabolic band with as many holes and the same conductivity or Seebeck coefficient.", "The values without an axis are for grains of all orientations side by side. In so low a symmetry the axes are the conductivity's principal ones, which are found anew at each doping and temperature.", "While one sign of carrier conducts, the coefficient depends on how the relaxation time changes with energy, and not on its length. The second set of values has scattering in proportion to the density of states, which in doped crystals missed measurements by more, nearly always falling short, and sometimes had the wrong sign.", "Doping only moves the Fermi level in the static crystal's bands, which is crude at 10²¹ per cm³. Phonon drag and polarons are left out, and whether the crystal can be so doped or so heated isn't calculated.", "The remaining notes are on the crystal's structure and ground state.", "The gap in r²SCAN+rVV10 is typically 20 to 30% too narrow, by our tests."], "caution": "Some of these results are doubtful; see the notes after them.", "structure": {"cell": {"a": 5.369, "b": 5.566, "c": 11.431, "alpha": 82.79, "beta": 86.62, "gamma": 85.11}, "sites": [["Ca", "1a", 0, 0, 0], ["H", "2i", 0.0229, 0.0551, 0.6044], ["H", "2i", 0.2432, 0.0128, 0.2893], ["H", "2i", 0.2581, 0.185, 0.7655], ["H", "2i", 0.4061, 0.802, 0.8154], ["H", "2i", 0.4495, 0.1596, 0.866], ["H", "2i", 0.4918, 0.7077, 0.4874], ["C", "2i", 0.0042, 0.6893, 0.6681], ["C", "2i", 0.0787, 0.077, 0.339], ["C", "2i", 0.2285, 0.6035, 0.5985], ["P", "2i", 0.2791, 0.4672, 0.1462], ["O", "2i", 0.0987, 0.5001, 0.2642], ["O", "2i", 0.1769, 0.2907, 0.0784], ["O", "2i", 0.2978, 0.7259, 0.0924], ["O", "2i", 0.2903, 0.3841, 0.5988], ["O", "2i", 0.3079, 0.0821, 0.837], ["O", "2i", 0.3481, 0.776, 0.5378], ["O", "2i", 0.4587, 0.6294, 0.8049]], "relaxed_in": "r²SCAN+rVV10", "starting_structure": "a measured one from the Crystallography Open Database"}, "values": {"net_doping_per_cm3": [1e+18, 1e+19, 1e+20, 1e+21], "seebeck_coefficient_microvolt_per_K": {"300 K": [791, 592, 394, 192], "600 K": [806, 608, 409, 205], "900 K": [809, 610, 411, 207]}, "seebeck_coefficient_with_scattering_by_density_of_states_microvolt_per_K": {"300 K": [795, 596, 398, 200], "600 K": [814, 616, 417, 214], "900 K": [815, 617, 418, 213]}, "seebeck_coefficient_by_axis_microvolt_per_K": {"best conducting": {"300 K": [784, 586, 387, 186], "600 K": [803, 605, 406, 202], "900 K": [807, 609, 410, 205]}, "second": {"300 K": [802, 604, 405, 201], "600 K": [808, 610, 411, 206], "900 K": [809, 611, 412, 206]}, "third": {"300 K": [786, 587, 389, 192], "600 K": [816, 618, 419, 217], "900 K": [820, 621, 422, 219]}}, "conductivity_over_relaxation_time_1e18_per_ohm_m_s": {"300 K": [0.0011, 0.011, 0.11, 1.0], "600 K": [0.00067, 0.0067, 0.067, 0.62], "900 K": [0.00047, 0.0047, 0.047, 0.44]}, "conductivity_over_relaxation_time_by_axis_1e18_per_ohm_m_s": {"best conducting": {"300 K": [0.0019, 0.019, 0.19, 1.7], "600 K": [0.0011, 0.011, 0.11, 1.0], "900 K": [0.00077, 0.0076, 0.076, 0.7]}, "second": {"300 K": [0.0012, 0.012, 0.12, 1.1], "600 K": [0.00076, 0.0076, 0.075, 0.7], "900 K": [0.00054, 0.0054, 0.054, 0.5]}, "third": {"300 K": [0.00025, 0.0025, 0.025, 0.23], "600 K": [0.00016, 0.0016, 0.016, 0.15], "900 K": [0.00012, 0.0012, 0.012, 0.11]}}, "fermi_level_below_the_valence_band_top_eV": {"300 K": [-0.2, -0.14, -0.08, -0.01], "600 K": [-0.43, -0.31, -0.19, -0.07], "900 K": [-0.67, -0.49, -0.31, -0.13]}, "conductivity_mass_in_electron_masses": {"300 K": [25, 26, 26, 28], "600 K": [42, 42, 42, 46], "900 K": [59, 59, 60, 64]}, "seebeck_mass_in_electron_masses": {"300 K": [10, 10, 9.9, 8.9], "600 K": [5.6, 5.6, 5.6, 5.0], "900 K": [3.8, 3.8, 3.8, 3.4]}, "highest_power_factor_over_relaxation_time_1e10_W_per_m_K2_s": {"300 K": 3.7, "600 K": 2.6, "900 K": 1.9}, "doping_at_that_power_factor_per_cm3": {"300 K": 1e+21, "600 K": 1e+21, "900 K": 1e+21}, "seebeck_coefficient_at_that_power_factor_microvolt_per_K": {"300 K": 195, "600 K": 205, "900 K": 207}, "gap_of_these_bands_eV": 4.73}, "ground_state": {"method": "r²SCAN+rVV10", "program": "dft", "energy_above_hull_meV_per_atom": 133, "magnetic_order": "none"}, "notes_on_the_results": {"notes": ["The holes are so heavy that they may hop rather than move in bands, which the calculation assumes.", "The bands are r²SCAN's, corrected by a fit to HSE06's own levels at 37 k-points. Near the edges the fit misses a point that is left out of it by about 2 meV, on average.", "The bands have a gap of 4.73 eV, against a gap of 3.74 eV in r²SCAN with spin–orbit coupling.", "Within 0.3 eV of their top, the valence bands have maxima at the zone-boundary point k = (0, 0.5, 0.5) (one valley) and at the zone-boundary point k = (0.5, 0.5, 0) (one valley, 0.02 eV lower). Here k is in the reciprocal axes of the conventional cell. Valleys with a barrier of under 15 meV between them count as one. Where two bands cross, the interpolation can make the crossing look like a valley.", "The sums count the calculated bands' states within 1.2 eV of the band edges, with BoltzTraP2's limit on the Fermi function's argument (fd._FD_XMAX) set to 60. For the second set, our script finds the mean squared velocity at each energy in bins of 0.005 meV, on up to eight randomly shifted k-meshes.", "BoltzTraP2 interpolated the bands from 948 k-points that symmetry leaves distinct, and misses further points near the edges by about 1 meV. The crystal's lattice planes lie up to 11.3 Å apart, so each k-point near a band edge was put on a line of 16 across the zone, at right angles to those planes. As a check, the sums were repeated with lines of half as many, and with a Fourier series that is smoother from one line to the next, each time with other random shifts. That changes the given tables of Seebeck coefficients and conductivities by 2% or less, with a coefficient's size taken as at least 86 μV/K and at most 500.", "The highest power factor is sought among the dopings of 10¹⁷ to 10²¹ per cm³ that give the coefficient the carriers' own sign, and leave the Fermi level within 0.5 eV of the gap. At 600 and 900 K it is still rising at one of those limits.", "The remaining notes are on the crystal's structure and ground state.", "Its volume ends 7% smaller than in the measured structure from which it began. The calculation leaves out thermal and zero-point expansion."]}, "run_times": {"this_property": ["r²SCAN single point, 2 runs (35 atoms): 6 s (32 k-points) and 16 s (128 k-points) on 16 vCPUs (AMD EPYC).", "r²SCAN single point with band energies, 2 runs (35 atoms, 32 k-points): 11 s (bands at 44 k-points) and 21 s (bands at 134 k-points) on 16 vCPUs (AMD EPYC).", "r²SCAN+SOC single point with band energies, 5 runs (35 atoms, 32 k-points): from 20 s (bands at 7 k-points) to 57 s (bands at 68 k-points) on 16 vCPUs (AMD EPYC), summing to 3.2 min.", "Gaussian-process model of a hybrid's correction to the bands, 3 runs: 1 s each on 4 vCPUs (Intel Xeon), summing to 3 s.", "HSE06+SOC single point with band energies, 2 runs (35 atoms, 12 k-points, light settings): 94 s (bands at 18 k-points) and 3.8 min (bands at 12 k-points) on 16 vCPUs.", "r²SCAN+SOC single point with band energies, 8 runs (35 atoms, 32 k-points): from 73 s (bands at 99 k-points) to 3.2 min (bands at 98 k-points) on 16 vCPUs (Intel Xeon), summing to 18 min.", "BoltzTraP2, band interpolation and Boltzmann transport, 3 runs (35 atoms, 6 bands): from 11 s (476 irreducible k-points) to 33 s (948 irreducible k-points) on 4 vCPUs (AMD EPYC), summing to 65 s.", "BoltzTraP2, band interpolation and search for valleys (35 atoms, 6 bands, 168 irreducible k-points): 2 s on 4 vCPUs (AMD EPYC).", "Together these used 7.3 vCPU-hours."]}}